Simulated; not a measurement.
{"formula": "NbCo3", "space_group": "P6_3mc", "property": "relaxed structure and ground state", "method": {"name": "optB88-vdW", "program": "VASP 6.6.1", "in_general": "The crystal is relaxed with density functional theory in VASP, a plane-wave PAW code, using optB88-vdW, a nonlocal van der Waals functional, with spin. DFT starts from a learned potential's guess (PET-MAD or PET-OMat) where that lies near the starting structure, and from the starting structure too where the guess goes far. A few collinear magnetic orders are tried wherever a moment survives, and the relaxation keeps the starting symmetry unless such an order lowers it. All this is at 0 K, for perfectly ordered crystals, without zero-point energy, spin–orbit coupling or a Hubbard U. VASP gives the energies, forces and stresses, and our own optimiser moves the atoms and the cell, with the stress corrected for the finite cutoff.", "caveats": ["This functional's exchange is a GGA's, which makes a magnetic insulator's gap far too narrow, or closes it. In our test rev-vdW-DF2 gave NiCl₂ 1.0 eV, where HSE06 gave 4.2.", "The real crystal is a Laves phase of the MgNi₂ type, with Co on a quarter of the Nb sites. This is an ordered model of it."]}, "notes": ["This functional's exchange is a GGA's, which makes a magnetic insulator's gap far too narrow, or closes it. In our test rev-vdW-DF2 gave NiCl₂ 1.0 eV, where HSE06 gave 4.2."], "structure": {"cell": {"a": 4.698, "c": 15.411}, "sites": [["Nb", "2a", 0, 0, 0], ["Nb", "2a", 0, 0, 0.1889], ["Nb", "2b", "1/3", "2/3", 0.2729], ["Co", "2b", "1/3", "2/3", 0.452], ["Co", "2b", "1/3", "2/3", 0.7251], ["Co", "2b", "1/3", "2/3", 0.9734], ["Co", "6c", 0.165, 0.835, 0.8511], ["Co", "6c", 0.5001, 0.4999, 0.5999]], "relaxed_in": "optB88-vdW", "starting_structure": "a calculated one from the Materials Project", "before_relaxation": {"space_group": "P6_3mc", "cell": {"a": 4.72, "c": 15.472}, "sites": [["Nb", "2a", 0, 0, 0], ["Nb", "2a", 0, 0, 0.19], ["Nb", "2b", "1/3", "2/3", 0.2693], ["Co", "2b", "1/3", "2/3", 0.4484], ["Co", "2b", "1/3", "2/3", 0.7239], ["Co", "2b", "1/3", "2/3", 0.9725], ["Co", "6c", 0.1648, 0.8352, 0.8505], ["Co", "6c", 0.4997, 0.5003, 0.5988]]}}, "values": {"volume_Å3_per_atom": 12.27, "density_g_per_cm3": 9.12, "formation_energy_eV_per_atom": -0.115, "band_gap_eV": 0.0, "magnetic_order": "ferromagnetic", "net_spin_moment_μB_per_formula_unit": 1.91, "largest_atomic_spin_moment_μB": 1.36}, "notes_on_the_results": {"notes": ["Relaxed NbCo₃: space group P6_3mc, 24 atoms in the primitive cell, 12.27 Å³ per atom, 9.12 g/cm³", "Neighbours: Nb1 has 15 Co (3 at 2.66, 3 at 2.74 and 9 at 2.81 Å) and 1 Nb at 2.91 Å. Nb2 has 12 Co (6 at 2.72, 3 at 2.77 and 3 at 2.84 Å) and 4 Nb (1 at 2.91 and 3 at 3.01 Å). Nb3 has 13 Co at 2.64 to 2.99 Å and 3 Nb at 3.01 Å. Co1 has 12 Co (3 at 2.65, 3 at 2.73 and 6 at 2.82 Å) and 4 Nb (1 at 2.76 and 3 at 2.81 Å). Co2 has 6 Co (3 at 2.36 and 3 at 2.38 Å) and 6 Nb (3 at 2.77 and 3 at 2.81 Å) [icosahedron]. Co3 has 9 Co (3 at 2.33, 3 at 2.37 and 3 at 2.73 Å) and 3 Nb at 2.74 Å [icosahedron]. Co4 has 8 Co (6 at 2.33 to 2.38 and 2 at 2.82 Å) and 4 Nb (2 at 2.64, 1 at 2.66 and 1 at 2.84 Å) [icosahedron]. Co5 has 7 Co at 2.35 to 2.65 Å and 5 Nb (2 at 2.72, 2 at 2.81 and 1 at 2.99 Å) [icosahedron].", "Formation energy: −0.115 eV per atom, from bcc Nb (space group Im-3m) and ferromagnetic hcp Co (space group P6_3/mmc).", "Magnetism: undecided, since the lowest states are too close to rank with confidence. One has opposed spins and no net moment, and the results here are for another, which is ferromagnetic, with a net moment of 1.91 μB per formula unit (μ₀M = 0.454 T). The moments within atomic spheres, whose radii are about 0.4 of each atom's shortest bond and so grow with it, are Nb1 −0.18, Nb2 −0.17, Nb3 −0.21, Co1 1.36, Co2 0.66, Co3 0.90, Co4 0.60, Co5 0.68 μB.", "This is the lowest state found from 37 collinear starts. On the structure relaxed from parallel spins, rougher runs with fewer k-points give the states these energies in meV per Co, by the share of pairs that are opposed: parallel with another filling of the orbitals, −22; half of Co2–Co5 at 2.36 Å, none of Co1–Co5 at 2.66 Å, none of Co1–Co3 at 2.73 Å and none of Co2–Co3 at 3.83 Å, −20; all of Co2–Co5 at 2.36 Å, none of Co1–Co5 at 2.66 Å, none of Co1–Co3 at 2.73 Å and none of Co2–Co3 at 3.83 Å, −17.9; parallel, 0. With each relaxed and with the full k-points, the best other state lies 1.3 meV per Co higher. The list leaves out further states, from −10.9 up.", "Band gap (optB88-vdW): none, so it is a metal. The density of states at the Fermi level, averaged over about 0.1 eV, is 1.42 per eV per atom. Its spin polarisation is 46%, in favour of the minority spin."]}, "run_times": {"this_calculation": ["The learned potential PET-OMat, first guess at the structure, which DFT may not use (24 atoms): 7 s on 4 vCPUs (Intel Xeon).", "VASP, optB88-vdW single point, 47 runs: from 3.6 min (24 atoms, 98 k-points, light settings) to 9.1 h (48 atoms, 162 k-points, spin-polarised) on 32 vCPUs, summing to 44 h.", "The learned potential PET-OMat, finite-difference Hessian to precondition DFT's relaxation, 5 runs: from 8 s (24 atoms) to 19 s (48 atoms) on 4 vCPUs, summing to 68 s.", "VASP, optB88-vdW relaxation, 7 runs (spin-polarised): from 1.9 h (24 atoms, 98 k-points, 5 steps) to 9.4 h (48 atoms, 49 k-points, 7 steps) on 32 vCPUs, summing to 27 h.", "VASP, optB88-vdW single point, unfinished (48 atoms, 144 k-points, spin-polarised): 10 h on 32 vCPUs (Intel Xeon).", "VASP, optB88-vdW single point with band energies (24 atoms, 324 k-points, bands at 63 k-points, spin-polarised): 2.2 h on 32 vCPUs (AMD EPYC).", "Together these used 2673 vCPU-hours."]}}